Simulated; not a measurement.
{"formula": "Al2TiO5", "space_group": "Cmc2_1", "property": "surface energy and band edges", "of": {"face": "(0 1 0)", "termination": "O (out of AlO2), with Ti at 0.52 Å, O at 1.30 Å, O at 2.28 Å, Al at 3.06 Å, AlO (out of AlO2) at 3.53 Å and 2 O at 4.08 Å beneath it as cut"}, "method": {"name": "r²SCAN on a slab, with HSE06 for the band edges that are marked so", "program": "dft", "known_error": "In our tests on ten faces, ionisation energies were on average 0.4 eV off in HSE06 and 0.8 in r²SCAN, and up to 1.1 and 1.7 too low (MgO), and seven faces' affinities 0.3 and 0.4 eV off on average, and up to 0.9 and 1.2; the surface energy is untested."}, "notes": ["The band edges are the crystal's own, and leave out the face's states in the gap.", "The cut isn't flat, but goes round some atoms.", "The cut breaks 17.4 Al–O (1.83 to 2.19 Å) and 11.6 Ti–O (2.14 to 2.16 Å) bonds per nm², for the two new faces together.", "The slab is bare and stoichiometric. A learned potential (PET-OMat) chose its cut and starting positions, from which r²SCAN relaxed it, with its middle held. A reconstruction may have been missed.", "The remaining notes are on the crystal's structure and ground state.", "In a wide-gap oxide of Ti, V, Nb, Ta, Mo or W, the gap in r²SCAN is typically 0 to 15% below the measured edge of absorption, by our tests."], "caution": "Some of these results are doubtful; see the notes after them.", "values": {"surface_energy_J_per_m2": 1.44, "ionisation_energy_eV": 9.59, "electron_affinity_eV": 5.86, "ionisation_energy_hse06_eV": 10.36, "electron_affinity_hse06_eV": 5.33, "gap_at_face_eV": 1.2, "filled_surface_states_above_valence_top_eV": 2.43, "empty_surface_states_below_conduction_bottom_eV": 0.11, "tensile_surface_stress_averaged_over_directions_N_per_m": 1.7, "outer_atoms_move_out_from_slab_middle_A": {"O": -0.03}}, "structure": {"cell": {"a": 3.624, "b": 9.445, "c": 9.525}, "sites": [["Al", "4a", 0, 0.1422, 0], ["Al", "4a", 0, 0.1901, 0.3234], ["Ti", "4a", 0, 0.1263, 0.6311], ["O", "4a", 0, 0.0438, 0.449], ["O", "4a", 0, 0.0595, 0.1808], ["O", "4a", 0, 0.2465, 0.8238], ["O", "4a", 0, 0.307, 0.4955], ["O", "4a", 0, 0.3181, 0.1502]], "relaxed_in": "r²SCAN", "starting_structure": "a calculated one from the Alexandria database", "slab": {"atoms": 80, "thickness_A": 23.6, "surface_cell": {"a": 3.62, "b": 9.52, "gamma": 90.0}}}, "ground_state": {"method": "r²SCAN", "program": "dft", "energy_above_hull_meV_per_atom": 34, "magnetic_order": "none"}, "notes_on_the_results": {"notes": ["Relaxing moves O atoms by up to 1.2 Å, so the values are of a face that has rearranged, and may no longer end as it was cut.", "The surface energy isn't converged with thickness: a thinner slab gives 1.61 J/m².", "The surface stress isn't converged with thickness: a thinner slab gives 2.7 N/m.", "Another cut of this face gives 1.47 J/m².", "The remaining notes are on the crystal's structure and ground state.", "Another structure of this formula, one from the Materials Project in space group Cmcm, lies 12 meV per atom below the crystal."]}, "run_times": {"this_property": ["The learned potential PET-OMat, first guess at the structure, which DFT may not use (16 atoms): 10 s on 4 vCPUs (AMD EPYC).", "The learned potential PET-OMat, screening and relaxations of candidate slabs, 4 runs: from 54 s (at most 128 atoms, 1 face) to 9.6 min (at most 128 atoms, 14 faces) on 16 vCPUs (AMD EPYC), summing to 15 min.", "r²SCAN relaxation in a fixed cell, 8 runs (cell with vacuum): from 14 s (48 atoms, 10 k-points, 6 steps) to 61 s (144 atoms, 4 k-points, 7 steps) on 16 vCPUs, summing to 5.1 min.", "r²SCAN single point, 10 runs (cell with vacuum): from 10 s (96 atoms, 4 k-points) to 97 s (144 atoms, 9 k-points) on 16 vCPUs, summing to 5.2 min.", "r²SCAN single point, 5 runs: from 12 s (16 atoms, 108 k-points) to 44 s (48 atoms, 8 k-points, cell with vacuum) on 4 vCPUs (Intel Xeon), summing to 2.4 min.", "r²SCAN single point with band energies, 4 runs (cell with vacuum): from 76 s (80 atoms, 18 k-points, bands at 21 k-points) to 2.5 min (144 atoms, 9 k-points, bands at 12 k-points) on 16 vCPUs (Intel Xeon), summing to 7.1 min.", "r²SCAN single point with band energies, 2 runs (16 atoms, bands at 1 k-point): 8 s (30 k-points) and 10 s (81 k-points) on 4 vCPUs (Intel Xeon).", "HSE06 single point with band energies (16 atoms, 30 k-points, bands at 6 k-points): 7 s on 16 vCPUs (AMD EPYC).", "HSE06 single point, 4 runs (cell with vacuum): from 42 s (48 atoms, 8 k-points) to 2.2 min (96 atoms, 4 k-points) on 16 vCPUs, summing to 5.2 min.", "Together these used 10 vCPU-hours.", "These runs were for 4 cuts of its faces together."]}}